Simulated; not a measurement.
{"step": "CH3C(CH3)N* → CH3C(CH2)N* + H*", "face": "CoSi(100)", "about": "Part of a network of reactions for the thermal atomic layer deposition of CoSi on itself. The slab was cut from the crystal at rev-vdW-DF2's lattice (a = 4.419 Å), and is 7.5 Å thick, with its lowest 50% of atoms held and Co and Si outermost. In rev-vdW-DF2 it had the lowest surface energy, by only 1 to 3%, of 29 endings of 6 low-index faces that aren't polar, each in its smallest cell, at chemical potentials midway between those of the film's equilibria with its two neighbouring solids. In rev-vdW-DF2's tests of this slab with Cl, CO and an adatom, a finer k-mesh than the energies' moved an energy of adsorption by up to 0.008 eV (0.5%), a wider cell (where the site was the same) by 0.005 eV (0.3%), and more held layers by 0.01 eV (0.7%), where the percentages are of those energies' mean size. The clean slab has no moment in rev-vdW-DF2, but r²SCAN+rVV10 has a magnetic state that is 20 meV an atom lower, which isn't used.", "method": "Plane-wave PAW DFT in our DFT code. rev-vdW-DF2 made the structures and vibrations, from starts that learned potentials proposed, and r²SCAN+rVV10, optB88-vdW and RPBE are single points on those structures. optB88-vdW is close kin to rev-vdW-DF2, so their agreement shows little, and RPBE has no dispersion, so it binds large fragments too weakly. A star marks what is adsorbed. Each fragment is alone in its cell on a clean face, where a film that grows is crowded and rough. Energies are electronic, with no zero-point energy unless they say so. The slab is Co48Si48, with its lowest 48 atoms held, in a cell of 1.17 nm² by 25 Å, with a dipole correction. Its k-mesh is 2×2 shifted for structures and 3×3 for energies, which are extrapolated from a Gaussian smearing of 0.2 eV. Each energy had a search for lower electronic states. rev-vdW-DF2's also tested for a magnet, and the other methods have spin only where it found one. Wavenumbers are with the slab held still, so by the reduced mass the stretch of a bond to one of its atoms is too low, by up to about half where that atom is much the lighter. Reactants and products are each at their lowest found, and apart, from runs that aren't among those timed here. Atoms count as bonded within 1.22 times the sum of their covalent radii plus 0.1 Å, and hollows of different stacking aren't told apart.", "search": "The learned potential PET-MAD began 18 scans and 40 guesses with the bonds half made, and refined the lowest, which it also tried at 24 other places. Another learned potential climbed from 32 copies of the lowest tops. DFT tried 4 of the lowest paths, and a lower one may exist. Moves between sites and conformers are taken to be faster than the step. One calculator jumped between all these structures, which is the likely cause of any warning on its trajectory's energy.", "known_errors": ["Against 15 barriers of small molecules on Ru, Rh, Ir and NiAl, derived from measurements (three are those of functionals that match molecular beams, one of them RPBE), the mean absolute error was 0.41 eV (46% of the mean size) in rev-vdW-DF2, 0.50 (55%) in r²SCAN+rVV10, 0.35 (39%) in optB88-vdW and 0.16 (18%) in RPBE. On average rev-vdW-DF2 put the 7 from the gas 0.56 eV (77%) too low, the 5 splittings on the surface 0.29 eV (31%) too low and the 3 recombinations 0.28 eV (22%) too high. In rev-vdW-DF2, 29 differences between them of over 0.2 eV (0.87 on average) were 58% off, and 86% had the right sign. So rev-vdW-DF2 missed our pass mark (0.2 eV and 25%, with differences under 50% off and 85% right in sign). RPBE met it. Trends between faces are barely tested. No measured case had a halogen, a precursor or a large ligand, or was on Mo or a silicide.", "A random 162 steps were searched again on PET-MAD alone, about three times as hard and from another seed. In rev-vdW-DF2 its top was over 0.1 eV lower (about 14% of a typical barrier) in 24, and that much higher in 11. Only 10 of the lower ones were converged saddles that lead to the products, and those were at most 0.5 eV lower.", "As a test of the program alone, VASP made r²SCAN+rVV10 single points on the same structures for 1099 steps of smaller fragments without spin. Its barriers differed from our DFT code's by a mean 0.004 eV (0.6% of their mean size), and by at most 0.03."], "outcome": "The top is a saddle that was converged on DFT's forces, with a negative curvature along its mode. DFT relaxations from its two sides gave the structures before and after it. Those could stop at 0.05 eV/Å, so either may be a shelf and no true minimum.", "top_above_the_reactants_eV": {"rev-vdW-DF2": 1.0, "r²SCAN+rVV10": 1.07, "optB88-vdW": 1.0, "RPBE": 1.3, "range": "0.30 eV, 27% of their mean size (0.07 eV without RPBE)"}, "reaction_energy_eV": {"rev-vdW-DF2": 0.58, "r²SCAN+rVV10": 0.53, "optB88-vdW": 0.62, "RPBE": 0.8, "range": "0.27 eV, 43% of their mean size (0.09 eV without RPBE)", "signs": "agree"}, "rates": {"about": "By transition-state theory, at kT/h over the highest in free energy of the top and the two sides, with no tunnelling, diffusion or count of equivalent paths. Where two fragments meet, a constant is per site, and is to be multiplied by both coverages. The adsorbate's atoms vibrate harmonically on a rigid slab, with imaginary modes and those under 50 cm⁻¹ raised to that, which understates the entropy of what is loosely bound.", "°C": [200, 300, 400], "forward": {"rev-vdW-DF2_zero_point_change_to_the_top_eV": -0.16, "rev-vdW-DF2_prefactor_over_the_top_at_300_°C_per_s": "4.6e+11", "log10_rate_constant_per_s": {"rev-vdW-DF2": [2.7, 4.3, 5.5], "r²SCAN+rVV10": [2.0, 3.7, 4.9], "optB88-vdW": [2.7, 4.3, 5.4], "RPBE": [-0.4, 1.7, 3.2], "range": [3.1, 2.6, 2.3], "range_without_RPBE": [0.7, 0.6, 0.6]}}, "backward": {"rev-vdW-DF2_zero_point_change_to_the_top_eV": -0.02, "rev-vdW-DF2_prefactor_over_the_top_at_300_°C_per_s": "6.2e+12", "log10_rate_constant_per_s": {"rev-vdW-DF2": [8.4, 9.3, 9.8], "r²SCAN+rVV10": [7.1, 8.2, 8.9], "optB88-vdW": [8.9, 9.6, 10.1], "RPBE": [7.6, 8.6, 9.3], "range": [1.8, 1.4, 1.2], "range_without_RPBE": [1.8, 1.4, 1.2]}}}, "in_rev-vdW-DF2": {"apart": {"CH3C(CH3)N*": "N to 1 Co and 1 Si", "CH3C(CH2)N*": "C to 1 Co; N to 1 Co and 1 Si", "H*": "H to 1 Co and 1 Si"}, "along_the_path": {"before": {"eV_against_the_top_on_the_structures_mesh": -1.0, "parting_C6–H9_Å": 1.1, "bonded": "N to 1 Co and 1 Si"}, "top": {"eV_against_the_top_on_the_structures_mesh": 0.0, "parting_C6–H9_Å": 2.08, "bonded": "H to 1 Co; N to 1 Co and 1 Si"}, "after": {"eV_against_the_top_on_the_structures_mesh": -0.03, "parting_C6–H9_Å": 2.88, "bonded": "H to 1 Co; N to 1 Co and 1 Si"}}, "at_the_top": {"bonds_to_the_slab_Å": {"H9–Co(s)": [1.53], "N10–Si(s)": [1.76], "N10–Co(s)": [1.91]}, "own_bonds_Å": {"C1–C5": 1.5, "C5–C6": 1.37, "C5–N10": 1.37}, "bader_charge_e": -1.09, "bader_charges_e": {"C1": 0.01, "C5": 0.46, "C6": -0.05, "N10": -1.5}, "work_function_eV": {"clean": 4.79, "with_it": 4.59}, "d_band_centre_of_the_bonded_atoms_when_clean_eV": -1.05, "largest_move_of_a_slab_atom_Å": 0.2, "wavenumbers_cm-1": "123i 97 105 170 204 238 281 344 449 493 541 622 690 807 873 986 1007 1037 1284 1328 1347 1415 1429 1474 1617 2889 2978 3037 3059 3156", "structure_Å": "C1 0.00 0.00 2.97; H2 1.08 0.11 3.14; H3 -0.49 -0.26 3.92; H4 -0.13 -0.84 2.26; C5 -0.59 1.25 2.38; C6 -1.80 1.72 2.79; H7 -2.23 2.63 2.38; H8 -2.31 1.26 3.65; H9 -2.89 0.60 1.42; N10 0.09 1.79 1.32; Co(s) -3.10 0.08 -0.01; Si(s) 1.07 1.01 0.08; Co(s) -0.12 3.23 0.09"}}, "doubts": ["Some of these results are doubtful; see the notes after them."], "notes_on_the_results": {"doubts": ["CH3C(CH2)N* has a moment, but r²SCAN+rVV10 would make the whole slab a magnet. So that method ran without spin, and its energy includes rev-vdW-DF2's change with spin, of -0.01 eV."]}, "run_times": ["a search for a fragment's poses with the learned potential PET-MAD (106 atoms): 656 s on 16 vCPUs (AMD EPYC).", "a search for a step's saddles with the learned potential PET-MAD (106 atoms): 1,231 s on 16 vCPUs (AMD EPYC).", "rev-vdW-DF2 search for a saddle and its ends in our DFT code, with the learned potential PET-MAD choosing the steps, 2 runs (106 atoms): 630 to 5,079 s each on 16 vCPUs (AMD EPYC, Intel Xeon).", "rev-vdW-DF2 relaxation of a slab in our DFT code (96 atoms): 26 s on 16 vCPUs (AMD EPYC).", "rev-vdW-DF2 single point on a slab in our DFT code, with a search for lower electronic states, 3 runs (96 to 106 atoms): 18 to 562 s each on 16 vCPUs (AMD EPYC).", "r²SCAN+rVV10 single point on a slab in our DFT code, with a search for lower electronic states, 2 runs (96 to 106 atoms): 165 to 173 s each on 16 vCPUs (AMD EPYC).", "optB88-vdW single point on a slab in our DFT code, with a search for lower electronic states, 2 runs (96 to 106 atoms): 42 to 57 s each on 16 vCPUs (AMD EPYC).", "RPBE single point on a slab in our DFT code, with a search for lower electronic states, 2 runs (96 to 106 atoms): 36 to 156 s each on 16 vCPUs (AMD EPYC, Intel Xeon).", "searches for saddles and their ends with a learned potential, and not DFT (106 atoms): 9 s on one shared H100.", "rev-vdW-DF2 force constants of an adsorbate by finite differences in our DFT code, 2 runs (106 atoms): 463 to 563 s each on 16 vCPUs (AMD EPYC)."]}